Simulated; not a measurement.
{"formula": "BiSbTeSe2", "space_group": "R3m", "property": "infrared spectrum", "method": {"name": "r²SCAN+rVV10, from the harmonic vibrations at Γ and the Born charges, with the response to a field in r²SCAN", "program": "dft", "known_error": "In our tests of r²SCAN on 200 measured infrared and Raman lines of 41 crystals, half of the frequencies were within 1.6% and nine in ten within 7%, soft ones worst, but no intensity was compared with a measurement."}, "notes": ["By symmetry, the optical modes are 4A1 + 4E, seen in both Raman and infrared spectra.", "Only a few kinds of bond are examined in naming a mode's motion, so it may also stretch others.", "The lines are at their harmonic, transverse frequencies. Stability away from Γ wasn't calculated. Intensities are areas, averaged over directions and for a mole of the formula as it's written. A relative one has the largest as 100. Brackets give the direction of the field that is absorbed. Only the main shares of the kinetic energy are given.", "r²SCAN can greatly overstate the polar distortion of a salt of Pb or Bi, and the frequencies and the static permittivity may then be well off.", "The remaining notes are on the crystal's structure and ground state.", "Without spin–orbit coupling, the gap in r²SCAN+rVV10 of a compound of Pb, Bi or Po can be far wider than the real one, as it is in PbTe and Bi₂Te₃.", "With spin–orbit coupling a gap in r²SCAN+rVV10 is usually too narrow, so it needn't be nearer the real one than the gap without."], "caution": "Some of these results are doubtful; see the notes after them.", "values": {"infrared_active_lines": 8, "strongest_line_cm-1": 75, "its_intensity_km_per_mol": 2735, "total_intensity_km_per_mol": 3029, "highest_polar_longitudinal_frequency_cm-1": 189, "lines": [{"frequency_cm-1": 42, "symmetry": "E (⊥ c)", "relative_intensity": 0, "raman_active": true, "kinetic_energy": "Bi 41%, Sb 30%, Te 23%"}, {"frequency_cm-1": 71, "symmetry": "A1 (∥ c)", "relative_intensity": 0, "raman_active": true, "kinetic_energy": "Te 34%, Bi 29%, Sb 22%"}, {"frequency_cm-1": 75, "symmetry": "E (⊥ c)", "relative_intensity": 100, "raman_active": true, "kinetic_energy": "Se 54%, Sb 25%, Bi 17%", "motion": "stretches Bi–Se"}, {"frequency_cm-1": 123, "symmetry": "E (⊥ c)", "relative_intensity": 0, "raman_active": true, "kinetic_energy": "Te 52%, Sb 24%, Se 22%", "motion": "stretches Sb–Te"}, {"frequency_cm-1": 134, "symmetry": "E (⊥ c)", "relative_intensity": 0, "raman_active": true, "kinetic_energy": "Se 93%", "motion": "stretches Bi–Se"}, {"frequency_cm-1": 142, "symmetry": "A1 (∥ c)", "relative_intensity": 6, "raman_active": true, "kinetic_energy": "Se 86%", "motion": "stretches Bi–Se"}, {"frequency_cm-1": 165, "symmetry": "A1 (∥ c)", "relative_intensity": 4, "raman_active": true, "kinetic_energy": "Se 59%, Bi 25%", "motion": "stretches Bi–Se"}, {"frequency_cm-1": 187, "symmetry": "A1 (∥ c)", "relative_intensity": 0, "raman_active": true, "kinetic_energy": "Sb 50%, Te 31%", "motion": "stretches Sb–Te"}]}, "structure": {"cell": {"a": 4.174, "c": 29.811}, "sites": [["Bi", "3a", 0, 0, 0], ["Sb", "3a", 0, 0, 0.2084], ["Te", "3a", 0, 0, 0.817], ["Se", "3a", 0, 0, 0.3854], ["Se", "3a", 0, 0, 0.6035]], "relaxed_in": "r²SCAN+rVV10", "starting_structure": "a calculated one, made by putting other elements into a structure from the Materials Project or the Crystallography Open Database and relaxing it with the learned potential PET-OMat"}, "ground_state": {"method": "r²SCAN+rVV10", "program": "dft", "energy_above_hull_meV_per_atom": 0, "magnetic_order": "none"}, "notes_on_the_results": {"notes": ["The Born charges, as means over directions and each element's atoms, are 5.91 for Bi, 5.13 for Sb, −2.22 for Te and −4.41 for Se. A line's dipole needn't follow from the mean Born charges, since their principal values run from 2.91 to 7.41 for Bi, from 2.44 to 6.48 for Sb, from −3.24 to −0.19 for Te and from −5.72 to −1.63 for Se.", "Spin–orbit coupling closes the gap in r²SCAN+rVV10, so these values, which leave it out, may be far off."]}, "run_times": {"this_property": ["r²SCAN+rVV10 finite-difference Γ-point phonons with their ground state (5 atoms, 338 k-points): 49 s on 16 vCPUs (Intel Xeon).", "r²SCAN DFPT permittivity and Born charges with their ground state (5 atoms, 338 k-points, 1,352-point k-mesh for the density and further k-points of its own for the field's response): 99 s on 16 vCPUs (Intel Xeon).", "Together these used 39 vCPU-minutes."]}}